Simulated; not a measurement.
{"formula": "RbPuGe2Br8", "space_group": "P-1", "property": "magnetic ground state among collinear orders", "method": {"name": "r²SCAN+rVV10", "program": "dft", "known_error": "On compounds of Ce, Yb and the actinides in our tests, it told rightly whether a magnet has a net moment or is an antiferromagnet in 29 of 41, and gave moments to 30 of 43 that have no magnetic order."}, "notes": ["The moments are spins alone, and a site's is that within a sphere whose radius is about 0.4 of its atom's shortest bond.", "The values with spin–orbit coupling rest on a further run, with no atom moved and the spins started along c. All the others leave it out. A small change in an actinide's spin doesn't show that the coupling matters little.", "A partly filled 5f shell has several states in r²SCAN, and a calculation can end in one that is up to 0.1 eV per atom above the lowest, with another gap and another ranking of the magnetic orders.", "The moments on plutonium are the spins alone, without the orbital moment, which opposes the spin and is usually as large or larger. The real moments on plutonium, and their order, may be quite different, or they may vanish. With five 5f electrons plutonium's real moment is about 1 μB at most, and with six it is zero, so a larger spin here doesn't mean a larger real moment.", "r²SCAN puts the filled 5f levels of plutonium too high and the empty ones too low, so the real gap may be much wider than r²SCAN's, as it was by 1.5 to 2 eV in our tests of three dioxides.", "With spin–orbit coupling a gap in r²SCAN+rVV10 is usually too narrow, so it needn't be nearer the real one than the gap without."], "caution": "Some of these results are doubtful; see the notes after them.", "structure": {"cell": {"a": 6.417, "b": 7.075, "c": 9.404, "alpha": 97.54, "beta": 85.83, "gamma": 91.8}, "sites": [["Rb", "1a", 0, 0, 0], ["Pu", "1b", 0, 0, 0.5], ["Ge", "2i", 0.4774, 0.5187, 0.2547], ["Br", "2i", 0.2573, 0.1608, 0.2847], ["Br", "2i", 0.2485, 0.6562, 0.4793], ["Br", "2i", 0.247, 0.6055, 0.0783], ["Br", "2i", 0.271, 0.1518, 0.7183]], "relaxed_in": "r²SCAN+rVV10", "starting_structure": "a calculated one from the Alexandria database"}, "values": {"magnetic_order": "ferromagnetic", "kind_of_order_is_decided_in_this_method": true, "net_moment_μB_per_formula_unit": 5.0, "magnetisation_T": 0.14, "site_moments_μB": {"Pu": 4.8}, "with_spin_orbit": {"sizes_of_spin_moments_μB": {"Pu": 4.63}, "net_spin_moment_μB_per_formula_unit": 4.86}, "without_it_on_the_same_k_points": {"sizes_of_spin_moments_μB": {"Pu": 4.8}, "net_spin_moment_μB_per_formula_unit": 5.0}, "list_of_orders": [{"order": "spins opposed in all of the Pu–Pu pairs at 6.42 Å, none at 7.08 Å and none at 9.40 Å", "energy_meV_per_magnetic_atom": -0.3}, {"order": "parallel spins", "energy_meV_per_magnetic_atom": 0}, {"order": "spins opposed in all of the Pu–Pu pairs at 6.42 Å, all at 7.08 Å and all at 9.40 Å", "energy_meV_per_magnetic_atom": 0.1}, {"order": "spins opposed in none of the Pu–Pu pairs at 6.42 Å, all at 7.08 Å and all at 9.40 Å", "energy_meV_per_magnetic_atom": 0.4}]}, "ground_state": {"method": "r²SCAN+rVV10", "program": "dft", "energy_above_hull_meV_per_atom": 77}, "notes_on_the_results": {"notes": ["By their coarse meshes of k-points, the list's energies can be several meV off.", "The lowest orders that were compared lie within 1 meV per magnetic atom of each other, so in this method the crystal would order only below about 10 K, if at all, unless other pairs of spins couple more strongly.", "This is the lowest state found from 12 collinear starts. The list's distances and energies, per Pu, are from rougher runs with fewer k-points, on the structure relaxed from parallel spins. With the full k-points, and relaxed only where that promised a gain, the best other state lies 0.6 meV per Pu higher. The list leaves out further states, from +0.4 up."]}}